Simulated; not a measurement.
{"material": "amorphous Fe₆₅Si₃₅", "nominal_atomic_percent": {"Fe": 65.0, "Si": 35.0}, "how_its_cells_were_made": "The learned potential PET-OMat-S 1.0 cooled 4 melts of about 100 atoms (starting temperature 1700 K) at 18 K/ps, with its pressure corrected to DFT's, to 45% of their starting temperature, and then to 300 K in a few ps. VASP, in r²SCAN at one k-point, with collinear spin from a ferromagnetic start, then relaxed each glass's atoms and volume at 0 K. So fast a quench leaves more disorder than a real glass has, and the composition may really crystallise or unmix.", "cell": "Number 1 of 4. One cell's values scatter about the glass's.", "atoms_in_the_cell": {"Fe": 65, "Si": 35}, "structure": {"method": "A learned potential's quench, relaxed in r²SCAN by VASP.", "cubic_cell_side_angstrom": 10.539, "positions_angstrom": {"Fe": [[4.58, 6.98, 6.83], [2.48, 5.44, 2.34], [2.22, 8.03, 8.13], [4.23, 1.52, 2.82], [7.49, 5.74, 9.74], [7.7, 9.41, 8.16], [7.76, 9.79, 0.62], [8.75, 6.87, 1.48], [5.25, 5.58, 2.98], [7.39, 9.12, 4.17], [0.48, 1.45, 5.67], [5.91, 9.37, 2.24], [4.43, 4.37, 6.66], [3.75, 3.95, 4.2], [5.37, 0.8, 7.8], [1.04, 7.32, 4.1], [2.53, 3.62, 7.95], [10.03, 5.8, 5.72], [8.01, 4.85, 3.53], [10.39, 8.67, 0.31], [0.66, 4.05, 9.35], [1.55, 9.43, 2.5], [9.14, 8.45, 5.67], [10.27, 5.26, 2.8], [0.12, 1.05, 3.25], [9.06, 4.68, 8.25], [3.22, 0.25, 9.09], [3.91, 10.04, 1.07], [2.17, 3.13, 5.68], [7.84, 2.32, 4.53], [4.05, 7.84, 9.75], [6.18, 7.44, 0.61], [3.26, 4.23, 10.23], [2.59, 0.88, 4.51], [8.97, 4.21, 0.46], [3.4, 7.72, 2.16], [1.9, 10.1, 6.84], [7.14, 0.23, 6.18], [4.9, 2.08, 5.21], [8.23, 4.28, 6.08], [2.23, 5.96, 6.29], [9.66, 9.1, 2.97], [8.08, 0.7, 2.65], [0.97, 1.61, 8.05], [5.58, 9.74, 9.87], [8.12, 1.92, 0.57], [7.12, 3.3, 8.78], [5.2, 7.95, 4.37], [5.17, 5.34, 9.14], [8.91, 1.98, 6.9], [2.0, 6.45, 10.39], [7.1, 6.43, 5.2], [10.07, 6.25, 10.15], [9.83, 10.24, 7.12], [10.08, 3.43, 4.65], [2.86, 8.49, 5.28], [0.14, 2.26, 0.79], [9.43, 0.22, 9.47], [5.87, 3.49, 0.28], [1.46, 3.04, 3.01], [6.38, 2.97, 2.63], [8.47, 6.95, 7.6], [10.25, 8.25, 8.4], [4.04, 1.8, 0.4], [4.78, 10.05, 5.6]], "Si": [[4.29, 5.97, 0.8], [6.86, 7.23, 2.86], [4.67, 2.81, 8.84], [6.06, 0.94, 1.13], [6.15, 0.65, 3.9], [9.17, 2.94, 2.53], [3.09, 5.85, 8.41], [2.08, 1.09, 1.73], [1.0, 10.03, 9.09], [9.08, 6.99, 3.88], [6.17, 7.59, 8.7], [6.58, 8.42, 6.35], [0.76, 9.71, 4.73], [7.21, 0.92, 9.18], [6.66, 5.39, 7.38], [3.29, 1.46, 6.88], [1.39, 4.95, 4.4], [2.18, 8.83, 0.24], [9.43, 2.53, 9.21], [6.97, 5.2, 1.42], [0.76, 7.17, 1.79], [8.35, 7.94, 9.89], [6.08, 4.19, 4.78], [6.6, 2.54, 6.68], [0.76, 7.87, 6.36], [3.94, 3.66, 1.89], [0.19, 3.66, 6.94], [0.57, 6.0, 8.03], [9.06, 0.24, 4.84], [4.23, 9.18, 7.67], [3.83, 9.71, 3.41], [0.97, 4.45, 0.97], [2.02, 2.21, 10.01], [9.95, 0.15, 1.21], [3.51, 6.37, 4.37]]}}, "density": {"method": "The volume that VASP's r²SCAN gave after the learned potential's quench.", "known_error": "Against 31 measured amorphous metals it was 3% high on average, and its root-mean-square error in a change was 9%.", "g_per_cm3": 6.54}}